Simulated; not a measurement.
{"formula": "CuPdP2O7", "space_group": "C2/c", "property": "band gap", "method": {"name": "HSE06, without phonons or spin–orbit coupling", "program": "dft", "known_error": "In our tests on nine magnetic oxides of copper, HSE06's gap was always wider than the measured one, by 1.4 eV on average."}, "notes": ["The least direct gap is taken within one spin.", "HSE06's band edges were sought on its k-mesh, at points where the ground state's bands lie at or near their edges, and where its own levels pointed to a narrower gap. So a place that symmetry doesn't fix is usually taken from those bands, and is only rough.", "Excitations within a partly filled d shell can absorb light far below this gap.", "Coordinates of k are in the reciprocal axes of the conventional cell.", "The remaining notes are on the crystal's structure and ground state.", "r²SCAN can choose the wrong magnetic order, or give one to a crystal that really has none."], "caution": "The crystal's structure or ground state is in some doubt; see the notes after the results.", "values": {"band_gap_eV": 3.16, "gap_type": "between opposite spins", "valence_top_at": "Γ", "conduction_bottom_at": "near k = (0.63, 0, −0.45)", "least_direct_gap_eV": 3.29, "least_direct_gap_at": "Γ", "sizes_of_the_largest_moments_within_atomic_spheres_μB": {"Cu": 0.78}}, "structure": {"cell": {"a": 12.946, "b": 5.159, "c": 8.129, "beta": 99.37}, "sites": [["Cu", "4c", 0.25, 0.25, 0], ["Pd", "4a", 0, 0, 0], ["P", "8f", 0.1116, 0.3724, 0.2659], ["O", "4e", 0, 0.5142, 0.25], ["O", "8f", 0.1128, 0.265, 0.0869], ["O", "8f", 0.1155, 0.161, 0.3966], ["O", "8f", 0.1943, 0.4232, 0.8005]], "relaxed_in": "r²SCAN", "starting_structure": "a guess, made by putting other elements into another crystal's structure, and relaxing or resizing it with learned potentials"}, "ground_state": {"method": "r²SCAN", "program": "dft", "energy_above_hull_meV_per_atom": 0, "band_gap_eV": 1.02, "magnetic_order": "ferromagnetic", "kind_of_order_is_decided_in_this_method": false}, "notes_on_the_results": {"notes": ["The valence top is in the majority spin, and the conduction bottom in the other.", "The remaining notes are on the crystal's structure and ground state.", "The magnetic order is undecided, since the lowest states are too close to rank with confidence.", "The gap depends on the order: in r²SCAN and on the same k-points, another state, with opposed spins and no net moment, has a gap that is 0.17 eV wider."]}, "run_times": {"this_property": ["HSE06 single point with band energies (22 atoms, 30 k-points, bands at 9 k-points, spin-polarised): 69 s on 16 vCPUs (AMD EPYC)."]}}